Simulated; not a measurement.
{"property": "binding of a point defect to a dislocation", "host": "Ge", "host_structure": "diamond-cubic", "dislocation": "90° Shockley partial", "burgers_vector": "1/6⟨112⟩, 2.32 Å long", "line": "⟨110⟩", "glide_plane": "{111}", "form": "glide set, with the single-period reconstruction, which in r²SCAN lies 0.05 eV/Å above the lowest form found", "defect": "Ti in place of Ge", "series": ["Substitutes for Ge, and its vacancy, at the 90° Shockley partial (single period) in Ge, by defect", "Ti in place of Ge at the dislocations of Ge, by dislocation", "Substitutional Ti at the 90° Shockley partial (single period) in diamond-cubic elements, by host"], "definition": "The defect's energy in the perfect crystal less that at its best place found at the core, each over the same cell without it, so that a positive value means attraction. The defect is defined by the atoms added and removed, and may take any shape. The main value has the Fermi level at the middle of each method's own gap, and on each side the charge that HSE06 makes stable there, among those found. The cores' own bands keep their filling.", "cell": "A periodic cell of 576 atoms, 16.1 Å long along the line, has two straight dislocations of opposite sign, joined by a ribbon of intrinsic stacking fault. Each lies 20 Å from the nearest other, and the cell was strained to cancel its mean stress, except along the line. One dislocation takes the defect.", "method": "Plane-wave PAW DFT in our DFT code, at 0 K, with no vibrations or spin–orbit coupling. Every run has a cutoff of 330 eV (the middle of its fade, and below the program's default for many elements), with our DFT code's larger frozen core for Ge, and Gaussian smearing of 0.01 eV. r²SCAN relaxed the structures, at its own lattice. The values in HSE06 and a dielectric-dependent r²SCAN hybrid (5.6% exact exchange, which is 1/ε∞ in r²SCAN) are single points on those. Each supercell's energy follows our DFT code's search for lower electronic states, magnetic ones included. The reference is a perfect supercell of 576 atoms with the same length along the line. Forces are under 0.02 eV/Å, at the k-point (¼, ¼, ¼). Charged cells have Kumagai and Oba's correction, with r²SCAN's static permittivity (a mean of 17.7), and the two cells are aligned by the potential at the atoms farthest from the cores. A charge counts only where our own test finds its carriers bound to the defect, and not spread through the cell or along a core. A carrier that only a hybrid's own relaxation would trap is missed.", "search": "At the core the learned potential PET-MAD made 66 relaxations, from unlike sites and from random leaps. At each charge of the main search another learned potential relaxed 46 starts. DFT relaxed 16 structures: the lowest of those and some sites picked for their strain or bonding, and at other charges its own lowest and some with a bond opened. The perfect crystal was searched likewise, with 8 in DFT.", "known_errors": "This kind of calculation missed its small check against measurements. In Si, r²SCAN binds neutral O 44% and neutral B 90% more strongly than measured, and neutral Au 53% more weakly, though measurements average over sites. A weaker check of sites, mostly against images of nitride alloys, passed with 9 of 10: in eight cases in GaN, AlN and diamond (four from one experiment) r²SCAN puts the solute on the observed side of the core, as its size alone would, and in GaN it picks the dislocation that gathers more Al, but not the one that gathers more Mg. Binding energies in other hosts, and the charge levels, are unchecked. In 15 repeats, a cell with 1.8 times the atoms changed r²SCAN's binding by 0.025 eV (3%) on average, and by up to 0.08 eV (20%) for a charged dopant in GaAs. In 5, a longer line changed it by 0.016 eV (1%) on average. In 29 random cases, two searches from different seeds, one twice as wide and neither with exchanges of atoms, gave main values within 0.05 eV in 25. For a vacancy and an interstitial in SiC they differed by 0.6 and 0.7 eV (19 and 66%). In 6 cases the energy at some charge differed by over 0.1 eV, so the other charges and the levels are less sure. On 67 bindings in 14 semiconductors, r²SCAN in VASP differed by 0.024 eV (2%) on average, and at most by 0.18 eV (43%), for Cu in InP. That leaves out five in which VASP ended in another spin state, and those in which it gave no value. In 58 tests of r²SCAN, PBEsol and RPBE on small cells, these settings gave forces within 0.5% of those at 600 eV with the default cores.", "doubts": ["Some of these results are doubtful; see the notes after them."], "charge": {"at_the_core": 0, "in_the_perfect_crystal": -1}, "binding_energy_eV": {"r²SCAN": 1.37, "HSE06": 1.23, "dielectric-dependent r²SCAN hybrid": 1.27}, "agreement": "All find attraction. They span 0.14 eV, or 11% of their mean size.", "by_charge": {"+2": {"r²SCAN at the core": "leaves holes in a band", "r²SCAN in the perfect crystal": "leaves holes in a band"}, "0": {"r²SCAN at the core": "6 Ge at 2.52–2.91 Å, 0.0 μB", "r²SCAN in the perfect crystal": "4 Ge at 2.52 Å, 0.0 μB", "binding_eV": {"r²SCAN": 1.18, "HSE06": 1.24}}, "−1": {"r²SCAN at the core": "7 Ge at 2.52–3.14 Å, 1.0 μB", "r²SCAN in the perfect crystal": "4 Ge at 2.51–2.52 Å, 1.0 μB", "binding_eV": {"r²SCAN": 1.38, "HSE06": 1.23}}, "−2": {"r²SCAN at the core": "7 Ge at 2.51–2.99 Å, 0.0 μB", "r²SCAN in the perfect crystal": "9 Ge at 2.60–2.97 Å, 2.0 μB, and metastable, as freeing carriers to a band gains 0.83 eV"}}, "charge_levels": {"about": "Transitions between the charges that count, in eV above the perfect crystal's valence edge, so with no shallow, hydrogen-like ones. HSE06 has only the charges that r²SCAN makes stable in or near its gap, at the core or in the crystal. The core's are given only within the window in which the clean core stays neutral, as judged by the clean array's bands and by opening a bond to trap two carriers.", "r²SCAN": {"crystal's_gap": 0.34, "in_the_perfect_crystal": "none found", "window": [0.02, 0.25], "at_the_core": {"0/−1": 0.16}, "binding_eV_with_the_Fermi_level_at_the_window's_ends": [1.18, 1.28]}, "HSE06": {"crystal's_gap": 0.77, "in_the_perfect_crystal": {"0/−1": 0.38}, "window": [0.04, 0.61], "at_the_core": {"0/−1": 0.39, "−1/−2": 0.49}, "binding_eV_with_the_Fermi_level_at_the_window's_ends": [1.24, 1.35]}}, "by_place": {"about": "r²SCAN's binding at each unlike place that it relaxed, with the charge 0 there and in the perfect crystal.", "columns": ["x from the core's middle (Å)", "y", "the clean site's volume (% over the crystal's)", "nearest atoms", "binding (eV)"], "rows": [[0.7, -0.8, -0.6, "6 Ge at 2.52–2.91 Å", 1.18], [-0.4, -0.7, 0.8, "6 Ge at 2.54–2.94 Å", 1.07], [1.9, 0.1, 1.3, "5 Ge at 2.42–2.77 Å", 0.97], [-1.6, 0.1, 1.7, "5 Ge at 2.42–2.80 Å", 0.95], [0.7, 3.4, 7.0, "4 Ge at 2.53–2.60 Å", 0.38], [-0.4, -3.1, -6.1, "6 Ge at 2.40–2.95 Å", 0.13], [10.1, 9.4, 0.1, "4 Ge at 2.52 Å", 0.01, "between the dislocations"]]}, "structures_in_r²SCAN": {"about": "Of the main states. Atoms are given in Å from the guest, with z along the line, and at the core y normal to {111}. The crystal's nearest neighbours are 2.46 Å apart. A Löwdin charge depends on its basis, and suits only a comparison of the two places.", "clean_core": {"period_ang": 4.02, "in_8.03_ang_of_line": {"rings_of_3_4_5_or_7_atoms": {"5": 2, "7": 6}, "atoms_without_their_four_usual_neighbours": {}}, "shortest_and_longest_bonds_ang": {"Ge–Ge": [2.4, 2.56]}, "least_and_greatest_bond_angle_deg": [96, 134]}, "at_the_core": {"ang_from_the_core's_middle": 1.1, "side": "the extra half-plane's (compressed)", "clean_site's_Voronoi_volume_percent_over_the_crystal's": -0.6, "clean_site's_neighbours": {"Ge": 4}, "electron's_potential_energy_at_the_clean_site_over_the_far_atoms'_eV": 0.05, "nearest_atoms": "6 Ge at 2.52–2.91 Å", "ang_off_its_site": 0.89, "host_atoms_that_moved_over_0.3_bonds": 0, "Lowdin_charge_e": 0.83, "moment_added_to_the_cell_muB": 0.0, "atoms": ["Ti 0.00 0.00 0.00", "Ge 1.27 -2.18 0.02", "Ge -1.68 0.16 1.88", "Ge 1.89 1.04 -1.48", "Ge 1.40 0.91 2.06", "Ge -2.65 1.05 -0.31", "Ge -1.56 0.08 -2.46", "Ge -1.02 -3.09 -0.09", "Ge 0.86 0.11 -3.47", "Ge -2.12 -2.26 1.92", "Ge -2.10 -2.29 -2.13", "Ge 1.30 3.44 2.04", "Ge 1.39 3.48 -1.94", "Ge -2.33 3.53 -0.10", "Ge 0.09 4.30 0.02", "Ge 2.27 -3.06 2.07", "Ge 2.30 -3.13 -1.96"]}, "in_the_perfect_crystal": {"nearest_atoms": "4 Ge at 2.51–2.52 Å", "ang_off_its_site": 0.01, "host_atoms_that_moved_over_0.3_bonds": 0, "Lowdin_charge_e": 0.87, "moment_added_to_the_cell_muB": 1.0, "guest's_Hirshfeld_moment_muB": 0.84, "charge_correction_eV": 0.04, "atoms": ["Ti 0.00 0.00 0.00", "Ge 1.19 -0.85 2.04", "Ge 1.20 -0.83 -2.05", "Ge -2.37 -0.85 0.01", "Ge 0.01 2.52 -0.02", "Ge -1.15 3.29 2.00", "Ge -3.49 -0.01 -2.00", "Ge 0.02 -0.03 4.03", "Ge 3.49 -0.01 2.02", "Ge 1.18 -3.28 -2.02", "Ge 0.03 -0.01 -4.03", "Ge 2.32 3.31 -0.01", "Ge -2.35 -3.29 0.01", "Ge -3.51 -0.03 2.01", "Ge -1.15 3.32 -2.01", "Ge 1.18 -3.30 2.05", "Ge 3.50 -0.01 -2.05"]}}, "notes_on_the_results": {"doubts": ["With the guest replaced by Ge again, the dislocation relaxed up to 0.39 eV below the clean cell in r²SCAN. In every method such a fall is taken off the binding of each state whose core has changed in that way, which the main one's hasn't. A state that is only about halfway there is unsure by the whole fall, and a level includes any difference between its two charges' falls.", "Our DFT code warned of gap_may_close in HSE06 and the dielectric-dependent r²SCAN hybrid."]}, "run_times": ["r²SCAN relaxation of the host alone in the dipole's cell, with a search for lower electronic states, in our DFT code (576 atoms): 386 s on 32 vCPUs (AMD EPYC).", "a search of a defect's sites and shapes, with the learned potential PET-MAD, 2 runs (576 atoms): 336 to 370 s each on 16 vCPUs (AMD EPYC, Intel Xeon).", "r²SCAN relaxation of the defect in the dipole's cell, with a search for lower electronic states, in our DFT code, 16 runs (576 atoms): 49 to 77 s each on one H100.", "relaxations with a learned potential, and not DFT, 8 runs (576 atoms): 4 to 11 s each on one shared H100.", "r²SCAN relaxation of the host after the guest has left, in the dipole's cell, with a search for lower electronic states, in our DFT code, 7 runs (576 atoms): 30 to 47 s each on one H100.", "HSE06 single point of the defect in the dipole's cell, with a search for lower electronic states, in our DFT code, 3 runs (576 atoms): 91 to 115 s each on one H100.", "HSE06 single point of the host alone in the dipole's cell, with a search for lower electronic states, in our DFT code (576 atoms): 48 s on one H200.", "r²SCAN relaxation of carriers that the clean core traps, in the dipole's cell, with a search for lower electronic states, in our DFT code, 2 runs (576 atoms): 402 to 1,248 s each on 32 vCPUs (AMD EPYC).", "dielectric-dependent r²SCAN hybrid single point of the defect in the dipole's cell, with a search for lower electronic states, in our DFT code (576 atoms): 95 s on one H100.", "dielectric-dependent r²SCAN hybrid single point of the host alone in the dipole's cell, with a search for lower electronic states, in our DFT code (576 atoms): 57 s on one H200.", "r²SCAN relaxation of the host alone in the perfect supercell, with a search for lower electronic states, in our DFT code (576 atoms): 359 s on 32 vCPUs (AMD EPYC).", "r²SCAN relaxation of the defect in the perfect supercell, with a search for lower electronic states, in our DFT code, 8 runs (576 atoms): 55 to 144 s each on one H100.", "HSE06 single point of the defect in the perfect supercell, with a search for lower electronic states, in our DFT code, 2 runs (576 atoms): 109 to 255 s each on one H100.", "HSE06 single point of the host alone in the perfect supercell, with a search for lower electronic states, in our DFT code (576 atoms): 46 s on one H200.", "dielectric-dependent r²SCAN hybrid single point of the defect in the perfect supercell, with a search for lower electronic states, in our DFT code (576 atoms): 218 s on one H100.", "dielectric-dependent r²SCAN hybrid single point of the host alone in the perfect supercell, with a search for lower electronic states, in our DFT code (576 atoms): 62 s on one H200."]}